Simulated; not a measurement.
{"formula": "Ni2ZnGe", "space_group": "Fm-3m", "property": "vacancy", "of": {"defect": "Ni vacancy", "charge": 0}, "method": {"name": "r²SCAN supercell, relaxed in a fixed cell", "program": "dft", "known_error": "In 25 pure metals the vacancy's energy was 0.3 eV from the measured one on average and up to 1.1 eV off; no alloy or metallic compound was checked, and of magnetic compounds only two oxides, whose O vacancies were 0.3 and 0.9 eV too high."}, "notes": ["It is in a supercell of 64 atoms that repeats every 9.9 Å."], "structure": {"cell": {"a": 5.736}, "sites": [["Ni", "8c", 0.25, 0.25, 0.25], ["Zn", "4a", 0, 0, 0], ["Ge", "4b", 0.5, 0.5, 0.5]], "relaxed_in": "r²SCAN", "starting_structure": "a calculated one from the Materials Project"}, "values": {"formation_energy_with_its_atom_put_in_its_element_eV": -0.02, "the_same_with_no_atom_moved_eV": 0.27, "element_as": "ferromagnetic fcc Ni (space group Fm-3m)", "change_of_net_moment_muB": 0.0}, "ground_state": {"method": "r²SCAN", "program": "dft", "energy_above_hull_meV_per_atom": 49, "magnetic_order": "none"}, "notes_on_the_results": {"notes": ["Since its energy is below zero, the perfect crystal would give up some Ni to the element.", "Relaxing moves the nearest atoms: 4 Zn by 0.20 Å inwards; 4 Ge by under 0.01 Å; 6 Ni by 0.08 Å outwards.", "A learned potential (PET-OMat) gave DFT its first guess, and found no other low minimum by pushing the atoms around this vacancy."]}, "run_times": {"this_property": ["The learned potential PET-OMat, relaxations of a supercell with a vacancy (63 atoms, 1 defect position): 22 s on 16 vCPUs (Intel Xeon).", "r²SCAN relaxation in a fixed cell, 2 runs (3×3×3 k-mesh, 4 steps): 44 s (64 atoms) and 56 s (63 atoms) on 16 vCPUs (Intel Xeon).", "r²SCAN single point, 3 runs (63 atoms): from 58 s (3×3×3 k-mesh, spin-polarised) to 88 s (6×6×6 k-mesh) on 16 vCPUs (Intel Xeon), summing to 3.7 min.", "r²SCAN single point, 3 runs: from 4 s (4 atoms, 432 k-points) to 60 s (63 atoms, 3×3×3 k-mesh) on 4 vCPUs (Intel Xeon), summing to 71 s.", "Together these used 96 vCPU-minutes.", "Its runs, timed or not, include those on the perfect crystal, but not any shared ones behind its element's energy."]}}